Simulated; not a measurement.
{"formula": "Sr2Ca6La", "space_group": "P-6m2", "property": "orbital make-up of the electronic states", "method": {"name": "r²SCAN, with Löwdin's projections of the states", "program": "our DFT code", "known_error": "In our tests on 61 crystals, our DFT code and VASP agreed within 0.05 eV on a centre and 1 point on a share nine times in ten, but another choice of orbitals often changes a share by 10 to 60% of itself, and typically moves a centre by 0.1 eV, or by 0.3 for an early metal's d and 0.7 for a metal's p."}, "notes": ["Our DFT code projects the states on free atoms' orbitals, made orthogonal by Löwdin's method, and our own script averages over energy, so counts and shares are approximate.", "Densities of states are of both spins, and are converged to about 5%, except beside narrow peaks and in dips. Those at the Fermi level are averaged over about 0.1 eV, so beside a steep edge they take in its tail.", "The rest of the states lies in shells that aren't named, such as most elements' outer s, or in no orbital, as between the atoms. Most metals' empty p shells aren't projected on, so their neighbours' counts and shares take in part of that weight.", "The empty d shells of Sr and Ca are projected on for the shares, and not for the counts.", "The d shells of Sr, Ca and La are wide enough to take in part of the neighbours' states, so their weight in the filled states and at the Fermi level can be too high.", "The remaining notes are on the crystal's structure and ground state.", "r²SCAN can give a metal moments that are too large, or that the real one lacks, and can choose the wrong order."], "caution": "The crystal's structure or ground state is in some doubt; see the notes after the results.", "values": {"states_at_the_fermi_level_per_eV_per_atom": 0.67, "mean_states_per_eV_per_atom_in_ranges_from_the_fermi_level": {"−1.5 to 0 eV": 0.88, "−0.3 to 0 eV": 0.78, "0 to 0.3 eV": 1.05, "0 to 1.5 eV": 1.57}, "shares_at_the_fermi_level_percent": {"Ca 3d": 43, "Sr 4d": 22, "La 5d": 10, "La 4f": 1, "the rest": 24}, "states_at_the_fermi_level_per_eV_per_atom_of_its_element": {"Sr 4d": 0.67, "Ca 3d": 0.43, "La 5d": 0.6, "La 4f": 0.054}}, "structure": {"cell": {"a": 3.981, "c": 30.014}, "sites": [["Sr", "2g", 0, 0, 0.326], ["Ca", "2g", 0, 0, 0.1049], ["Ca", "2h", "1/3", "2/3", 0.2123], ["Ca", "2h", "1/3", "2/3", 0.4381], ["La", "1c", "1/3", "2/3", 0]], "relaxed_in": "r²SCAN", "starting_structure": "a calculated one from the Alexandria database"}, "ground_state": {"method": "r²SCAN", "program": "our DFT code", "energy_above_hull_meV_per_atom": 54, "magnetic_order": "antiferromagnetic"}, "notes_on_the_results": {"notes": ["The filled shells have no result, since this run didn't finish.", "Within 1.5 eV of the Fermi level the density of states, per eV and atom and averaged over about 0.1 eV, is highest (2.94) at the upper end of that range. Within 1.5 eV of the Fermi level it is lowest (0.63) at −0.05 eV.", "The remaining notes are on the crystal's structure and ground state.", "In its magnetic order, a distortion shifts atoms by up to 0.08 Å, which is averaged out in the structure that is given."]}, "run_times": {"this_property": ["Our DFT code, r²SCAN single point with density of states, with its SCF unconverged (36 atoms, 300 k-points, 1,083-point k-mesh for the density of states, spin-polarised): 41 min on 16 vCPUs (AMD EPYC).", "Our DFT code, r²SCAN single point with density of states (36 atoms, 300 k-points, 1,083-point k-mesh for the density of states, spin-polarised): 4.2 h on 32 vCPUs (Intel Xeon).", "Together these used 144 vCPU-hours."]}}